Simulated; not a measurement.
{"formula": "LiAgAt2", "space_group": "P3m1", "property": "effective masses", "method": {"name": "r²SCAN+rVV10 without spin–orbit coupling or phonons, as the bare bands' conductivity masses, averaged over each edge's carriers at 300 K", "program": "The DFT code and BoltzTraP2 26.3.1", "known_error": "Without spin–orbit coupling, masses in compounds of Tl, Pb, Bi, Po or At can be far off, and in our tests on two lead chalcogenides were about four times the measured ones or more."}, "notes": ["A carrier's mass is the harmonic mean over directions.", "The distance to the next band is the least at one k-point, among the states within 0.1 eV of the edge.", "Spin–orbit coupling on its heavy atoms can change the masses markedly.", "Spin–orbit coupling splits a degenerate valence top, and can make the holes' density-of-states mass lighter.", "The remaining notes are on the crystal's structure and ground state.", "Nearly all the compounds of At from which the hull is built are copies of like elements' compounds, so a missing competing phase is likelier than usual.", "Spin–orbit coupling, left out unless a result names it, is strong in At. In our r²SCAN tests it raised four astatides' formation energies by 0.2 eV per At atom, lowered KAtF₄'s by as much, and narrowed the astatides' gaps by up to 0.9 eV.", "The gap in r²SCAN+rVV10 is typically 20 to 30% too narrow, by our tests.", "With spin–orbit coupling a gap in r²SCAN+rVV10 is usually too narrow, so it needn't be nearer the real one than the gap without."], "structure": {"cell": {"a": 4.705, "c": 7.609}, "sites": [["Li", "1a", 0, 0, 0], ["Ag", "1b", "1/3", "2/3", 0.4891], ["At", "1a", 0, 0, 0.6249], ["At", "1b", "1/3", "2/3", 0.1079]], "relaxed_in": "r²SCAN+rVV10", "starting_structure": "a guess, made by putting other elements into another crystal's structure, with its cell estimated from like compounds, by learned potentials and a fit to DFT's volumes"}, "values": {"electron_mass_mₑ": 0.18, "electron_masses_by_direction_mₑ": {"in the ab plane": 0.17, "along c": 0.2}, "electron_density_of_states_mass_mₑ": 0.17, "effective_density_of_conduction_states_at_300_K_per_cm3": 1.8e+18, "conduction_bottom_at": "Γ", "distance_to_the_next_conduction_band_eV": 2.05, "hole_mass_mₑ": 1.0, "hole_masses_by_direction_mₑ": {"in the ab plane": 0.75, "along c": 4.7}, "hole_density_of_states_mass_mₑ": 2.0, "effective_density_of_valence_states_at_300_K_per_cm3": 7.2e+19, "valence_top_at": "Γ", "distance_to_the_next_valence_band_eV": 0.0}, "ground_state": {"method": "r²SCAN+rVV10", "program": "dft", "energy_above_hull_meV_per_atom": 40, "magnetic_order": "none"}, "notes_on_the_results": {"notes": ["Two bands meet at the valence top, to within 5 meV."]}, "run_times": {"this_property": ["r²SCAN+rVV10 single point with band energies, 4 runs (4 atoms, 75 k-points): from 32 s (bands at 54 k-points) to 54 s (bands at 134 k-points) on 4 vCPUs (Intel Xeon), summing to 3.0 min.", "r²SCAN+rVV10 single point with band energies, 2 runs (4 atoms, 75 k-points, bands at 320 k-points): 9 s each on 16 vCPUs (AMD EPYC).", "BoltzTraP2, band interpolation and Boltzmann transport (4 atoms, 4 bands, 412 irreducible k-points): 29 s on 4 vCPUs (AMD EPYC).", "Together these used 19 vCPU-minutes."]}}